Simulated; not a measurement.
{"formula": "Sr4Sb2O9", "space_group": "P2_1/c", "property": "Mössbauer parameters", "of": {"nucleus": "121Sb"}, "method": {"name": "r²SCAN", "program": "dft", "known_error": "In our tests its isomer shifts missed 16 measured ones by 0.5 mm/s on average, and its quadrupole couplings missed 83 measured ones of various elements, three of them Sb's, by 10% in the median."}, "notes": ["The parameters are for atoms at rest. Velocities are for the γ ray of 37.13 keV. The coupling is eQVzz, for the ground level's tabulated quadrupole moment Q of −543 mb (Stone, IAEA, INDC(NDS)-0833, 2021). A site's number counts its element's sites in the structure's order.", "The isomer shift is against InSb, from the density at the nucleus by a straight line that is fitted to the measured shifts of 16 sites. In our tests that line put InSb itself at +0.47 mm/s, and not at zero. How well it ranks similar crystals hasn't been tested.", "Spin–orbit coupling is left out, which can move the gradients at and beside Sb. In our tests it moved some heavy elements' by next to nothing, and Bi's in Bi₂Se₃ by over half.", "The remaining notes are on the crystal's structure and ground state.", "The gap in r²SCAN is typically 20 to 30% too narrow, by our tests."], "structure": {"cell": {"a": 8.27, "b": 5.916, "c": 19.408, "beta": 114.97}, "sites": [["Sr", "4e", 0.0737, 0.0323, 0.832], ["Sr", "4e", 0.247, 0.5454, 0.9901], ["Sr", "4e", 0.3409, 0.0031, 0.3334], ["Sr", "4e", 0.4229, 0.0445, 0.1674], ["Sb", "2a", 0, 0, 0], ["Sb", "2b", 0.5, 0, 0], ["Sb", "4e", 0.169, 0.5084, 0.1606], ["O", "4e", 0.0216, 0.7244, 0.0657], ["O", "4e", 0.0416, 0.0213, 0.3195], ["O", "4e", 0.042, 0.2057, 0.0897], ["O", "4e", 0.2643, 0.5191, 0.5253], ["O", "4e", 0.272, 0.722, 0.7206], ["O", "4e", 0.2914, 0.1932, 0.7467], ["O", "4e", 0.3478, 0.0352, 0.624], ["O", "4e", 0.366, 0.6572, 0.4042], ["O", "4e", 0.4217, 0.2167, 0.4474]], "relaxed_in": "r²SCAN", "starting_structure": "a guess, made by putting other elements into another crystal's structure, and relaxing or resizing it with learned potentials"}, "values": {"sites": {"Sb1": {"isomer_shift_mm_per_s": 7.38, "quadrupole_coupling_mm_per_s": 1.09, "Vzz_1e21_V_per_m2": -2.48, "asymmetry": 0.49, "Vzz_axis": "at 31° to its shortest bond (to O)"}, "Sb2": {"isomer_shift_mm_per_s": 7.19, "quadrupole_coupling_mm_per_s": -15.39, "Vzz_1e21_V_per_m2": 35.1, "asymmetry": 0.13, "Vzz_axis": "at 90° to its shortest bond (to O)"}, "Sb3": {"isomer_shift_mm_per_s": 7.5, "quadrupole_coupling_mm_per_s": 6.97, "Vzz_1e21_V_per_m2": -15.9, "asymmetry": 0.41, "Vzz_axis": "towards a neighbouring O"}}, "mean_isomer_shift_mm_per_s": 7.39}, "ground_state": {"method": "r²SCAN", "program": "dft", "energy_above_hull_meV_per_atom": 11, "magnetic_order": "none"}, "notes_on_the_results": {"notes": ["By Löwdin's projections, Sb1's valence shell holds 0.98 s and 1.77 p electrons, of which the p orbital along the axis of Vzz holds 0.59 electrons, and the two across it 0.59 each on average; Sb2's valence shell holds 0.97 s and 1.77 p electrons, of which the p orbital along the axis of Vzz holds 0.58 electrons, and the two across it 0.60 each on average; Sb3's valence shell holds 0.96 s and 1.78 p electrons, of which the p orbital along the axis of Vzz holds 0.60 electrons, and the two across it 0.59 each on average. These counts move charge from anions to cations, so they compare only between sites with like neighbours, and to about 0.03 electron. In our tests an imbalance of under 0.2 electron followed the gradient poorly. In a few test crystals an s electron was worth about −19 mm/s of shift, and a p electron +1."]}, "run_times": {"this_property": ["r²SCAN single point with electric field gradients (60 atoms, 60 k-points): 52 s on 16 vCPUs (Intel Xeon).", "r²SCAN single point (60 atoms, 60 k-points): 78 s on 16 vCPUs (AMD EPYC).", "Together these used 35 vCPU-minutes."]}}